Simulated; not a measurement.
{"formula": "CaLa2CrO6", "space_group": "P-1", "property": "effective masses", "method": {"name": "r²SCAN+U without spin–orbit coupling or phonons, as the bare bands' conductivity masses, averaged over each edge's carriers at 300 K", "program": "The DFT code and BoltzTraP2 26.3.1"}, "notes": ["A carrier's mass is the harmonic mean over directions.", "The distance to the next band is the least at one k-point, among the states within 0.1 eV of the edge.", "The moments are held in their order, which a real crystal may have lost at 300 K. Another order, even of nearly the same energy, can halve or double a heavy mass.", "Values are capped at 50 mₑ. A heavier mass is only rough, and the interpolation's noise can make it far too light.", "These masses can depend strongly on the U, and with the same U two codes differed by a quarter in one of our tests. Real carriers in such a crystal may hop as small polarons, which are left out.", "The remaining notes are on the crystal's structure and ground state.", "r²SCAN+U can choose the wrong magnetic order, or give one to a crystal that really has none.", "With a U, an order of the d orbitals can distort a crystal far more than it really does."], "caution": "Some of these results are doubtful; see the notes after them.", "structure": {"cell": {"a": 5.549, "b": 5.674, "c": 5.761, "alpha": 91.7, "beta": 118.74, "gamma": 118.54}, "sites": [["Ca", "1a", 0, 0, 0], ["La", "2i", 0.4906, 0.2494, 0.7283], ["Cr", "1g", 0, 0.5, 0.5], ["O", "2i", 0.1161, 0.808, 0.3412], ["O", "2i", 0.1283, 0.3397, 0.3283], ["O", "2i", 0.4467, 0.7196, 0.828]], "relaxed_in": "r²SCAN+U (U = 1 eV on Cr)", "starting_structure": "a calculated one from the Alexandria database"}, "values": {"electron_mass_mₑ": 2.3, "electron_masses_by_direction_mₑ": {"at 12° from a": 1.4, "at 11° from [111]": 1.8, "along [01−1]": "over 50"}, "electron_density_of_states_mass_mₑ": 3.3, "effective_density_of_conduction_states_at_300_K_per_cm3": 1.5e+20, "distance_to_the_next_conduction_band_of_its_spin_eV": 1.44, "hole_mass_mₑ": 11, "hole_masses_by_direction_mₑ": {"at 18° from [111]": 7.9, "at 7° from [1−10]": 13, "at 21° from [01−1]": 16}, "hole_density_of_states_mass_mₑ": 12, "effective_density_of_valence_states_at_300_K_per_cm3": 1.1e+21, "distance_to_the_next_valence_band_of_its_spin_eV": 0.01}, "ground_state": {"method": "r²SCAN+U", "program": "dft", "energy_above_hull_meV_per_atom": 56, "magnetic_order": "antiferromagnetic"}, "notes_on_the_results": {"notes": ["Electrons: 1.36 mₑ at 12° from a, 1.82 at 11° from [111] and 170 along [01−1], with a harmonic mean of 2.32. Their density-of-states mass, with all bands and valleys, is 3.33 mₑ. At the edge's own wavevector, the next band of its spin lies 1.47 eV higher. Among the states within 0.1 eV of the edge, that vertical distance falls to about 1.44 eV.", "The gap of these bands, 0.93 eV, is well under HSE06's, 2.57, but HSE06 can overstate the gaps of such compounds, so either may be the nearer.", "The magnetic cell is twice as large as the crystal's primitive cell. That folds the bands, so the next band can be the same one, brought from another wavevector.", "The remaining notes are on the crystal's structure and ground state.", "The crystal's relaxation began in space group R-3 with 10 atoms in the primitive cell, and didn't keep that symmetry.", "In our tests on oxides of tetravalent or pentavalent Cr, so narrow a gap in r²SCAN with a U was typically a quarter of HSE06's. So it may be several times too narrow, though the only one that we could set against measurement was too wide."], "on_the_method": {"known_error": "We have no test on magnets or on bands as narrow as its holes', whose masses depend strongly on the functional and the U, and whose real carriers often hop as small polarons."}}, "run_times": {"this_property": ["r²SCAN+U single point with band energies, 5 runs (20 atoms, 196 k-points, spin-polarised): from 43 s (bands at 100 k-points) to 1.8 min (bands at 320 k-points) on 16 vCPUs (AMD EPYC), summing to 6.4 min.", "BoltzTraP2, band interpolation and Boltzmann transport (20 atoms, 8 bands, 565 irreducible k-points): 10 s on 4 vCPUs (AMD EPYC).", "Together these used 1.7 vCPU-hours."]}}